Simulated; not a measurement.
{"formula": "Li3LaSe3", "space_group": "R-3", "property": "band gap", "method": {"name": "HSE06, without phonons or spin–orbit coupling, but for the values that name the coupling", "program": "dft", "known_error": "In our tests on 150 semiconductors to which it gave 1 to 4 eV, HSE06 missed the measured gap by 0.3 eV on average, and was up to about 1 eV too narrow in ionic ones."}, "notes": ["HSE06's band edges were sought on its k-mesh, at points where the ground state's bands lie at or near their edges, and where its own levels pointed to a narrower gap. So a place that symmetry doesn't fix is usually taken from those bands, and is only rough.", "The change that spin–orbit coupling makes to the gap is from HSE06 made self-consistent with it.", "In our tests on 16 gaps under 4 eV, HSE06 with the coupling was 0.2 eV narrower than measured on average, and it can be 1 eV narrower in an ionic crystal.", "Coordinates of k are in the reciprocal axes of the conventional cell."], "values": {"band_gap_eV": 3.43, "gap_type": "indirect", "valence_top_at": "Γ", "conduction_bottom_at": "zone-boundary point k = (0.5, 0, 0.5)", "least_direct_gap_eV": 3.65, "least_direct_gap_at": "near k = (0, 0.48, 0.17)", "band_gap_with_spin_orbit_eV": 3.31, "least_direct_gap_with_spin_orbit_eV": 3.6}, "structure": {"cell": {"a": 7.471, "c": 20.974}, "sites": [["Li", "18f", 0.0087, 0.3111, 0.1234], ["La", "6c", 0, 0, 0.3337], ["Se", "18f", 0.0034, 0.3592, 0.9139]], "relaxed_in": "r²SCAN", "starting_structure": "a calculated one from the Alexandria database"}, "ground_state": {"method": "r²SCAN", "program": "dft", "energy_above_hull_meV_per_atom": 26, "band_gap_eV": 3.03, "magnetic_order": "none"}, "run_times": {"this_property": ["HSE06 single point with band energies (14 atoms, 16 k-points, bands at 3 k-points): 20 s on 16 vCPUs (AMD EPYC).", "r²SCAN+SOC single point with band energies (14 atoms, 25 k-points, with a search for the band edges over many further k-points): 10 s on 16 vCPUs (AMD EPYC).", "HSE06+SOC single point with band energies (14 atoms, 16 k-points, bands at 2 k-points): 79 s on 32 vCPUs (AMD EPYC).", "Together these used 50 vCPU-minutes."]}}